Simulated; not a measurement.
{"formula": "SrAg2SiSe2S2", "space_group": "C2", "property": "Seebeck coefficient against doping and temperature", "of": {"carriers": "holes"}, "method": {"name": "Boltzmann equation at a constant relaxation time, on HSE06's bands with spin–orbit coupling, as our own script fitted them to its levels and r²SCAN's", "program": "The DFT code and BoltzTraP2 26.3.1", "known_error": "In our tests on 16 doped crystals with gaps under 1 eV in r²SCAN, it missed 66 measured coefficients by 20 μV/K in the median, and nine in ten by under 70."}, "notes": ["BoltzTraP2 interpolated the bands from 279 k-points that symmetry leaves distinct, and misses further points near the edges by about 1 meV.", "Each mass is that of one parabolic band with as many holes and the same conductivity or Seebeck coefficient.", "The values without an axis are for grains of all orientations side by side. In so low a symmetry the axes are the conductivity's principal ones, which are found anew at each doping and temperature.", "While one sign of carrier conducts, the coefficient depends on how the relaxation time changes with energy, and not on its length. The second set of values has scattering in proportion to the density of states, which in doped crystals missed measurements by more, nearly always falling short, and sometimes had the wrong sign.", "The highest power factor is sought among the dopings of 10¹⁷ to 10²¹ per cm³ that give the coefficient the carriers' own sign, and leave the Fermi level within 0.5 eV of the gap.", "Doping only moves the Fermi level in the static crystal's bands, which is crude at 10²¹ per cm³. Phonon drag and polarons are left out, and whether the crystal can be so doped or so heated isn't calculated.", "The remaining notes are on the crystal's structure and ground state.", "r²SCAN puts Cu's and Ag's filled d levels too high, so such a compound's gap is typically 0.6 to 1.1 eV too narrow, and can close."], "caution": "Some of these results are doubtful; see the notes after them.", "structure": {"cell": {"a": 10.352, "b": 6.9, "c": 7.039, "beta": 131.32}, "sites": [["Ag", "4c", 0.1958, 0, 0.6815], ["Sr", "2a", 0, 1.0045, 0], ["Si", "2b", 0, 0.4922, 0.5], ["Se", "4c", 0.1583, 0.6876, 0.849], ["S", "4c", 0.1621, 0.3183, 0.4833]], "relaxed_in": "r²SCAN", "starting_structure": "a calculated one from the Open Quantum Materials Database"}, "values": {"net_doping_per_cm3": [1e+18, 1e+19, 1e+20, 1e+21], "seebeck_coefficient_microvolt_per_K": {"300 K": [375, 187, 57, null], "600 K": [466, 272, 107, null], "900 K": [521, 325, 147, null]}, "seebeck_coefficient_with_scattering_by_density_of_states_microvolt_per_K": {"300 K": [325, 144, 32, null], "600 K": [414, 222, 66, null], "900 K": [465, 270, 97, null]}, "seebeck_coefficient_by_axis_microvolt_per_K": {"best conducting": {"300 K": [375, 187, 57, null], "600 K": [466, 272, 107, null], "900 K": [522, 326, 148, null]}, "second": {"300 K": [375, 188, 57, null], "600 K": [466, 272, 107, null], "900 K": [521, 325, 147, null]}, "third": {"300 K": [374, 187, 56, null], "600 K": [465, 271, 106, null], "900 K": [520, 324, 145, null]}}, "conductivity_over_relaxation_time_1e18_per_ohm_m_s": {"300 K": [0.074, 0.73, 6.7, null], "600 K": [0.07, 0.7, 6.5, null], "900 K": [0.067, 0.66, 6.3, null]}, "conductivity_over_relaxation_time_by_axis_1e18_per_ohm_m_s": {"best conducting": {"300 K": [0.096, 0.95, 8.7, null], "600 K": [0.091, 0.91, 8.5, null], "900 K": [0.087, 0.86, 8.2, null]}, "second": {"300 K": [0.086, 0.85, 7.8, null], "600 K": [0.082, 0.82, 7.6, null], "900 K": [0.078, 0.78, 7.3, null]}, "third": {"300 K": [0.039, 0.39, 3.5, null], "600 K": [0.037, 0.37, 3.4, null], "900 K": [0.035, 0.35, 3.3, null]}}, "undoped_seebeck_coefficient_microvolt_per_K": {"900 K": -158}, "undoped_seebeck_coefficient_with_scattering_by_density_of_states_microvolt_per_K": {"900 K": -397}, "undoped_seebeck_coefficient_by_axis_microvolt_per_K": {"best conducting": {"900 K": -204}, "second": {"900 K": -50}, "third": {"900 K": -238}}, "undoped_conductivity_over_relaxation_time_1e18_per_ohm_m_s": {"900 K": 0.00073}, "undoped_conductivity_over_relaxation_time_by_axis_1e18_per_ohm_m_s": {"best conducting": {"900 K": 0.001}, "second": {"900 K": 0.00075}, "third": {"900 K": 0.00043}}, "undoped_carriers_of_each_sign_per_cm3": {"900 K": 4400000000000000.0}, "fermi_level_below_the_valence_band_top_eV": {"300 K": [-0.05, 0.03, 0.18, null], "600 K": [-0.15, -0.02, 0.17, null], "900 K": [-0.28, -0.09, 0.15, null]}, "conductivity_mass_in_electron_masses": {"300 K": [0.38, 0.39, 0.42, null], "600 K": [0.4, 0.4, 0.43, null], "900 K": [0.42, 0.42, 0.45, null]}, "seebeck_mass_in_electron_masses": {"300 K": [0.4, 0.4, 0.41, null], "600 K": [0.4, 0.41, 0.42, null], "900 K": [0.41, 0.42, 0.43, null]}, "highest_power_factor_over_relaxation_time_1e10_W_per_m_K2_s": {"300 K": 2.8, "600 K": 7.6, "900 K": 14}, "doping_at_that_power_factor_per_cm3": {"300 K": 2e+19, "600 K": 6e+19, "900 K": 1e+20}, "seebeck_coefficient_at_that_power_factor_microvolt_per_K": {"300 K": 131, "600 K": 134, "900 K": 135}, "gap_of_these_bands_eV": 1.35}, "ground_state": {"method": "r²SCAN", "program": "dft", "energy_above_hull_meV_per_atom": 22, "magnetic_order": "none"}, "notes_on_the_results": {"notes": ["The bands are r²SCAN's, corrected by a fit to HSE06's own levels at 41 k-points. Near the edges the fit misses a point that is left out of it by about 1 meV, on average.", "The bands have a gap of 1.35 eV, against a gap of 0.86 eV in r²SCAN with spin–orbit coupling.", "Within 0.3 eV of their top, the valence bands have maxima at the zone-boundary point k = (1, 0, 0) (one valley). Here k is in the reciprocal axes of the conventional cell. Valleys with a barrier of under 15 meV between them count as one.", "The undoped values hang on the gap, and the coefficient above all on the assumption that electrons and holes have the same relaxation time. At 900 K they hold only for a perfect crystal, since a real one's defects can outnumber so few carriers. At 300 and 600 K the gap is too wide for the sums to give them.", "A null Seebeck coefficient at one doping is where the Fermi level would lie over 0.5 eV beyond the gap, which wasn't calculated."]}, "run_times": {"this_property": ["r²SCAN+SOC single point with band energies, 6 runs (8 atoms, 100 k-points): from 10 s (bands at 10 k-points) to 29 s (bands at 112 k-points) on 16 vCPUs (AMD EPYC), summing to 1.9 min.", "Gaussian-process model of a hybrid's correction to the bands, 3 runs: 1 to 2 s each on 4 vCPUs (AMD EPYC), summing to 5 s.", "HSE06+SOC single point with band energies, 2 runs (8 atoms, 3×3×3 k-mesh, light settings): 69 s (bands at 13 k-points) and 1.8 min (bands at 18 k-points) on 16 vCPUs (AMD EPYC).", "BoltzTraP2, band interpolation and Boltzmann transport (8 atoms, 4 bands, 279 irreducible k-points): 18 s on 4 vCPUs (AMD EPYC).", "BoltzTraP2, band interpolation and search for valleys (8 atoms, 4 bands, 279 irreducible k-points): 15 s on 4 vCPUs (AMD EPYC).", "Together these used 79 vCPU-minutes."]}}